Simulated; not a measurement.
{"material": "amorphous In₅₆Al₂₄Si₂₀ oxide", "family": "amorphous oxide semiconductors", "design": {"base": "In", "second": "Al", "second_percent": 24, "third": "Si", "third_percent": 20, "fourth": null, "fourth_percent": 0}, "nominal_atomic_percent": {"Al": 9.23, "In": 21.54, "O": 61.54, "Si": 7.69}, "method": "One cell of this glass, which learned potentials quenched from the melt and DFT then relaxed. One cell's values scatter about the glass's. Springs kept the hot anions from pairing. So fast a quench leaves more disorder than a real glass has, and the composition may really crystallise or unmix. VASP then calculated the cells in r²SCAN+rVV10 at one k-point, without spin. A cell counts as relaxed if no force is over 0.15 eV/Å. A learned potential proposes how the ions follow a strain or a field, and directions in which it slides are pinned. That can leave one cell's modulus a fifth too high. The moduli are Voigt's averages, an upper bound. Neighbours are counted within 1.32 times the cation's usual distance to its three nearest anions, and their means are over the cations. The mean bond length averages each kind of bond's median. The formation energy is from the elements' crystals and molecules, whose runs had their own cutoff and k-meshes, with no correction. The electrons' responses are plain r²SCAN's. The spectrum is of independent electrons on a finer mesh, with the empty bands raised by HSE06's shift. Tauc's line is fitted where α is 30,000 to 200,000 per cm, and no gap is given where it ends well below the cells' lowest transitions. The index is at 633 nm, from ε∞ in a finite field, with that spectrum's dispersion.", "check_against_measurements": {"summary": "Against measurements on dense films and bulk glasses of oxides and oxynitrides, this method's mean error, and its root-mean-square error in a change, were: density 1% low and 5% (45 cases); Young's modulus 18% low and 21% (29 cases); index 1% high and 3% (34 cases); dielectric constant κ 3% low and 37% (76 cases); Tauc gap 13% low and 23% (31 cases, and 1 with no value). Over amorphous materials of all sorts, they were 1% high and 2% for 50 bond lengths, and 1% high and 13% for 53 coordination numbers. No formation energy or thermal conductivity was compared.", "properties": {"density": {"bar": "met", "least_change_taken_as_resolved": "12%"}, "Young's modulus": {"bar": "missed, with an error in a change of 21% (23% among films), against a bar of 11% and 64% for predicting no change", "least_change_taken_as_resolved": "26%"}, "refractive index": {"bar": "missed, with an error in a change of 4.1% among films, against a bar of 3.5% and 19% for predicting no change", "least_change_taken_as_resolved": "7%"}, "dielectric constant κ": {"bar": "missed, with an error in a change of 37% (45% among films), against a bar of 15% and 90% for predicting no change", "least_change_taken_as_resolved": "57%"}, "mean bond length": {"bar": "missed, with an error in a change of 2.7% among films, against a bar of 2% and 22% for predicting no change", "least_change_taken_as_resolved": "4%"}, "mean coordination number": {"bar": "missed, with an error in a change of 13% (15% among films), against a bar of 10% and 69% for predicting no change", "least_change_taken_as_resolved": "17%"}}}, "atoms_in_the_cell": {"Al": 9, "In": 21, "O": 61, "Si": 8}, "density_g_per_cm3": 5.052, "youngs_modulus_gpa": 94.315, "mean_coordination": 4.895, "mean_bond_length_angstrom": 1.975, "formation_energy_ev_per_atom": -2.377, "bulk_modulus_gpa": 81.198, "shear_modulus_gpa": 36.097, "failures": [], "structure_from_the_learned_potential": {"cubic_cell_side_angstrom": 10.858, "positions_angstrom": {"Al": [[7.626, 3.917, 3.774], [5.091, 5.54, 4.87], [5.085, 8.217, 0.66], [7.064, 7.969, 5.07], [10.069, 9.695, 1.701], [1.02, 7.725, 5.06], [6.701, 6.011, 9.606], [4.03, 10.605, 2.313], [9.478, 7.957, 7.003]], "In": [[5.36, 5.236, 1.511], [4.134, 9.01, 5.579], [9.584, 4.531, 0.141], [5.76, 8.516, 8.133], [4.541, 1.171, 7.355], [9.499, 8.999, 9.786], [0.444, 6.017, 8.145], [3.305, 7.115, 2.749], [8.07, 6.823, 1.822], [2.834, 1.938, 4.782], [7.612, 0.143, 6.639], [1.59, 2.914, 1.516], [2.342, 5.914, 10.582], [9.353, 1.474, 3.44], [6.728, 0.297, 10.216], [7.118, 9.685, 2.284], [4.185, 3.419, 9.751], [10.826, 0.01, 6.582], [10.21, 1.207, 10.642], [7.729, 5.32, 6.812], [0.259, 4.304, 4.856]], "O": [[1.181, 9.798, 7.896], [6.386, 9.251, 6.121], [7.175, 2.21, 3.505], [6.078, 1.255, 5.704], [8.041, 2.224, 7.685], [2.681, 10.764, 3.46], [4.332, 5.376, 3.288], [9.674, 4.338, 7.078], [6.78, 2.329, 10.203], [1.42, 4.845, 6.53], [3.063, 2.747, 6.702], [5.514, 4.889, 10.366], [3.552, 0.1, 5.928], [3.077, 4.01, 0.594], [4.038, 5.142, 6.152], [3.544, 0.816, 1.042], [0.939, 1.056, 4.972], [9.669, 2.998, 9.526], [8.681, 0.159, 1.944], [6.083, 10.685, 8.274], [3.956, 8.913, 1.981], [0.031, 8.277, 2.436], [4.56, 2.397, 3.807], [0.218, 7.386, 6.551], [8.694, 8.661, 0.925], [9.334, 3.535, 4.154], [8.679, 0.081, 9.685], [10.315, 2.77, 1.299], [1.83, 7.495, 9.139], [5.778, 9.987, 0.701], [6.466, 6.579, 7.893], [9.169, 9.637, 7.318], [9.898, 5.778, 1.928], [1.469, 1.5, 10.66], [5.562, 0.043, 3.296], [3.932, 6.789, 0.646], [1.621, 6.249, 1.804], [1.616, 3.29, 3.589], [7.259, 4.842, 2.365], [8.076, 5.924, 10.75], [10.721, 1.855, 7.471], [5.487, 2.943, 8.032], [6.006, 7.769, 10.034], [9.112, 0.495, 5.259], [3.76, 1.394, 9.368], [5.45, 7.273, 4.943], [6.711, 4.717, 5.084], [0.645, 9.43, 4.866], [10.832, 10.045, 0.13], [0.387, 6.339, 4.102], [2.969, 4.693, 8.592], [0.47, 5.212, 10.032], [6.093, 7.367, 1.847], [2.725, 7.757, 4.672], [2.825, 9.895, 9.952], [3.697, 8.718, 7.696], [7.9, 8.352, 3.604], [8.363, 7.127, 5.942], [9.521, 7.285, 8.636], [0.148, 0.107, 2.699], [7.495, 4.479, 8.72]], "Si": [[6.946, 2.964, 8.73], [2.33, 8.985, 8.642], [1.142, 10.663, 3.928], [5.839, 1.487, 4.116], [0.233, 6.697, 2.482], [9.606, 2.878, 7.897], [2.945, 4.355, 6.99], [2.825, 0.599, 10.464]]}}, "structure_relaxed_by_dft": {"cubic_cell_side_angstrom": 10.821, "positions_angstrom": {"Al": [[7.595, 3.901, 3.766], [5.062, 5.523, 4.862], [5.042, 8.2, 0.654], [7.043, 7.953, 5.035], [10.062, 9.638, 1.687], [1.028, 7.69, 5.057], [6.7, 6.02, 9.585], [4.032, 10.571, 2.269], [9.44, 7.932, 6.955]], "In": [[5.312, 5.2, 1.51], [4.126, 9.016, 5.521], [9.541, 4.49, 0.192], [5.741, 8.508, 8.089], [4.533, 1.183, 7.335], [9.438, 8.931, 9.755], [0.392, 5.957, 8.124], [3.279, 7.09, 2.734], [8.028, 6.802, 1.845], [2.841, 1.932, 4.765], [7.595, 0.17, 6.579], [1.642, 2.819, 1.509], [2.327, 5.872, 10.537], [9.377, 1.517, 3.367], [6.671, 0.303, 10.177], [7.11, 9.669, 2.254], [4.2, 3.402, 9.739], [10.785, 0.023, 6.543], [10.143, 1.163, 10.632], [7.703, 5.301, 6.79], [0.281, 4.267, 4.84]], "O": [[1.167, 9.774, 7.864], [6.362, 9.245, 6.068], [7.163, 2.2, 3.447], [6.059, 1.298, 5.672], [8.026, 2.227, 7.671], [2.716, 10.701, 3.474], [4.29, 5.347, 3.291], [9.66, 4.345, 7.118], [6.748, 2.338, 10.193], [1.416, 4.823, 6.513], [3.059, 2.738, 6.688], [5.515, 4.893, 10.329], [3.542, 0.123, 5.915], [3.106, 3.977, 0.62], [4.034, 5.144, 6.167], [3.404, 0.858, 1.077], [0.938, 1.057, 4.931], [9.621, 2.958, 9.544], [8.688, 0.168, 1.899], [6.068, 10.667, 8.227], [3.879, 8.884, 1.94], [0.036, 8.223, 2.429], [4.545, 2.396, 3.74], [0.22, 7.351, 6.54], [8.66, 8.628, 0.93], [9.296, 3.55, 4.174], [8.62, 0.048, 9.648], [10.286, 2.704, 1.366], [1.801, 7.455, 9.106], [5.679, 10.013, 0.733], [6.457, 6.58, 7.871], [9.127, 9.612, 7.261], [9.847, 5.724, 1.965], [1.425, 1.513, 10.531], [5.548, 0.032, 3.291], [3.919, 6.757, 0.625], [1.614, 6.186, 1.788], [1.622, 3.265, 3.559], [7.215, 4.826, 2.359], [8.067, 5.925, 10.733], [10.707, 1.858, 7.452], [5.48, 2.953, 8.009], [6.006, 7.795, 10.009], [9.091, 0.531, 5.191], [3.791, 1.37, 9.366], [5.438, 7.251, 4.909], [6.671, 4.684, 5.075], [0.642, 9.39, 4.852], [10.81, 9.971, 0.102], [0.416, 6.297, 4.101], [2.949, 4.66, 8.594], [0.441, 5.179, 10.025], [6.053, 7.381, 1.862], [2.727, 7.735, 4.659], [2.82, 9.849, 9.918], [3.676, 8.685, 7.654], [7.905, 8.346, 3.586], [8.333, 7.09, 5.893], [9.443, 7.242, 8.582], [0.195, 0.084, 2.653], [7.491, 4.485, 8.707]], "Si": [[6.936, 2.975, 8.717], [2.31, 8.94, 8.605], [1.163, 10.611, 3.905], [5.827, 1.493, 4.076], [0.237, 6.641, 2.484], [9.591, 2.87, 7.908], [2.934, 4.344, 6.987], [2.779, 0.596, 10.408]]}}, "run_times": ["melt and quench on the learned potential PET-MAD-S 1.6 (with VASP's single points, to correct its pressure), 6 runs (96 to 99 atoms): 2,332 to 4,196 s each on 16 vCPUs (AMD EPYC, Intel Xeon).", "r²SCAN+rVV10 relaxation in VASP, 6 runs (96 to 99 atoms): 728 to 4,050 s each on 16 vCPUs (AMD EPYC, Intel Xeon).", "r²SCAN response to a field in VASP, 4 runs (96 to 99 atoms): 1,357 to 3,162 s each on 16 vCPUs (AMD EPYC, Intel Xeon).", "r²SCAN+rVV10 force constants in VASP, 4 runs (96 to 99 atoms): 446 to 1,304 s each on 16 vCPUs (AMD EPYC).", "r²SCAN+rVV10 elastic constants in VASP, 6 runs (96 to 99 atoms): 1,106 to 1,708 s each on 16 vCPUs (AMD EPYC, Intel Xeon).", "HSE06 levels in VASP, 4 runs (96 to 99 atoms): 187 to 370 s each on 16 vCPUs (AMD EPYC).", "r²SCAN optical spectrum in VASP, 4 runs (96 to 99 atoms): 856 to 1,645 s each on 16 vCPUs (AMD EPYC, Intel Xeon)."]}